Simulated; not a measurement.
{"formula": "YZrSb", "space_group": "P4/nmm", "property": "relaxed structure and formation energy", "method": {"name": "r²SCAN+rVV10", "program": "dft", "known_error": "On compounds with a large volume per atom in our tests, it missed measured formation enthalpies by 0.06 eV per atom and volumes by 1.7% on average. Its competing phases and elements may have used any of our builds. Put on one zero, their energies agreed within 0.13 meV per atom in nine of ten, but about one magnetic run in fifty ended in another state."}, "notes": ["A learned potential took the relaxation's first steps, and DFT finished it. No distortion of lower symmetry was looked for, except any that an order of spins or orbitals brings, so the crystal may be unstable against one.", "The values with spin–orbit coupling rest on a further run, with no atom moved and the spins started along c. All the others leave it out.", "The hull is built from a list of measured and predicted phases of these elements, in the same method. Most of those were relaxed by a learned potential and then loosely by DFT, which in a few left the potential's cell as it was.", "In our tests the cohesive energies of 22 transition metals missed by 0.4 eV per atom on average, and a compound carries its elements' errors in proportion.", "The states at the Fermi level are averaged over about 0.1 eV.", "The formation energy is relative to hcp Y (ferromagnetic in r²SCAN+rVV10, unlike the real metal; the moments lower that metal by about 40 meV per Y atom), ω-Zr (lower in r²SCAN+rVV10 than its usual form) and rhombohedral Sb."], "caution": "Some of these results are doubtful; see the notes after them.", "values": {"formation_energy_eV_per_atom": -0.972, "energy_above_hull_meV_per_atom": 0, "cohesive_energy_eV_per_atom": 5.35, "band_gap_eV": 0.0, "states_at_fermi_level_per_eV_per_atom": 0.69, "unenhanced_sommerfeld_coefficient_mJ_per_K2_per_mol_of_atoms": 1.63, "density_g_per_cm3": 6.61, "volume_Å3_per_atom": 25.27, "magnetic_order": "ferromagnetic", "kind_of_order_is_decided_in_this_method": false, "net_moment_μB_per_formula_unit": 0.51, "formation_energy_with_spin_orbit_eV_per_atom": -0.972, "band_gap_with_spin_orbit_eV": 0.0, "states_at_fermi_level_with_spin_orbit_per_eV_per_atom": 0.7, "dimensions_of_bonding": 3, "is_polar": false, "nearest_neighbours_Å": {"Zr–Zr": 3.03, "Zr–Sb": 3.04, "Y–Sb": 3.13}, "neighbours": {"Y": "5 Sb (4 at 3.13 and 1 at 3.16 Å), 4 Zr at 3.62 Å and 4 Y at 3.87 Å", "Zr": "4 Zr at 3.03 Å, 4 Sb at 3.04 Å and 4 Y at 3.62 Å [distorted cuboctahedron]", "Sb": "4 Zr at 3.04 Å and 5 Y (4 at 3.13 and 1 at 3.16 Å)"}, "lowest_mixture_of_other_formulas": [{"formula": "YSb", "space_group": "Fm-3m", "share_of_atoms": 0.667, "formation_energy_eV_per_atom": -1.405, "structure_is_from": "the Materials Project"}, {"formula": "Zr", "share_of_atoms": 0.333}], "energy_above_that_mixture_meV_per_atom": -36}, "structure": {"origin_choice": 2, "cell": {"a": 4.292, "c": 8.232}, "sites": [["Y", "2c", 0.25, 0.25, 0.3538], ["Zr", "2a", 0.75, 0.25, 0], ["Sb", "2c", 0.25, 0.25, 0.7382]], "relaxed_in": "r²SCAN+rVV10", "before_relaxation": {"source": "a calculated one from the Open Quantum Materials Database", "space_group": "P4/nmm", "origin_choice": 2, "cell": {"a": 4.314, "c": 8.236}, "sites": [["Y", "2c", 0.25, 0.25, 0.3526], ["Zr", "2a", 0.75, 0.25, 0], ["Sb", "2c", 0.25, 0.25, 0.7369]]}}, "notes_on_the_results": {"notes": ["Another structure of this formula, one from the Materials Project in space group I4/mmm, lies 14 meV per atom above the crystal.", "The relaxed crystal is itself among the listed phases, one from OQMD.", "The magnetic order is undecided, since the lowest states are too close to rank with confidence. DFT often gives a metal weak moments that the real one lacks, so this one's may not be real."]}, "run_times": {"relaxation_and_ground_state": ["The learned potential PET-MAD, first guess at the structure, which DFT may not use (6 atoms): 7 s on 4 vCPUs (AMD EPYC).", "r²SCAN+rVV10 single point, 10 runs: from 5 s (6 atoms, 192 k-points, light settings) to 40 s (6 atoms, 192 k-points, spin-polarised, light settings) on 4 vCPUs (AMD EPYC), summing to 2.4 min.", "r²SCAN+rVV10 single point (12 atoms, 96 k-points, spin-polarised, light settings): 10 s on 16 vCPUs (AMD EPYC).", "r²SCAN+rVV10 relaxation, 2 runs (6 atoms): 10 s (576 k-points, 4 steps) and 16 s (294 k-points, spin-polarised, 5 steps) on 16 vCPUs (AMD EPYC).", "r²SCAN+rVV10 relaxation (6 atoms, 294 k-points, 4 steps): 13 s on 4 vCPUs (AMD EPYC).", "r²SCAN+rVV10 single point with band energies (6 atoms, 576 k-points, bands at 158 k-points, spin-polarised): 14 s on 16 vCPUs (AMD EPYC).", "r²SCAN+rVV10 single point with density of states (6 atoms, 128 k-points, 1,024-point k-mesh for the density of states, spin-polarised): 12 s on 16 vCPUs (AMD EPYC).", "r²SCAN+rVV10+SOC single point with density of states (6 atoms, 128 k-points, 1,024-point k-mesh for the density of states): 24 s on 16 vCPUs (AMD EPYC).", "Together these used 34 vCPU-minutes."]}}